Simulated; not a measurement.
{"formula": "TiPtSi", "space_group": "Pnma", "property": "shifts of the vibrations at Γ with pressure", "method": {"name": "harmonic modes at Γ, from force constants by perturbation theory in r²SCAN, in cells with 2% less and more volume, with the shape and atoms relaxed", "program": "The DFT code, with our own scripts for the modes and their slopes", "known_error": "In our only test on a metal, Sb, the slope was nearly twice the measured one, while in 14 insulators without moments, half of 62 measured slopes, all under 10 cm⁻¹ per GPa, were met within 0.4."}, "notes": ["A Grüneisen parameter is −d ln ν/d ln V, and a slope is that times the frequency over the bulk modulus, both at zero pressure and 0 K.", "In our tests, two codes' Grüneisen parameters differed by up to 0.15 for lines above 170 cm⁻¹, and mostly by up to 0.4 for those from 90 to 150, and none under 90 was compared. For a line near 90 cm⁻¹ that pressure softens fast, they were −5.9 and −4.4.", "In our tests on 20 non-magnetic metals in r²SCAN, 1.5 times the k-points along each axis changed the highest line's Grüneisen parameter by 3% or less in 18, and by 10 and 14% in the other two.", "The k-points can move a metal's low modes far: in our tests a denser mesh raised one by half in one metal, and made a large imaginary one real in another.", "The values leave out spin–orbit coupling."], "caution": "Some of these results are doubtful; see the notes after them.", "values": {"highest_mode_slope_cm-1_per_GPa": 3.7, "highest_mode_gruneisen_parameter": 1.67, "least_gruneisen_parameter_of_modes_from_50_cm-1": 1.46, "modes": [{"frequency_cm-1": 75, "symmetry": "Au", "allowed_in": "neither Raman nor infrared", "gruneisen_parameter": 2.5, "slope_cm-1_per_GPa": 0.9, "kinetic_energy_and_motion": "Pt 95%"}, {"frequency_cm-1": 98, "symmetry": "B1u", "allowed_in": "infrared", "gruneisen_parameter": 1.6, "slope_cm-1_per_GPa": 0.8, "kinetic_energy_and_motion": "Pt 93%"}, {"frequency_cm-1": 104, "symmetry": "Ag", "allowed_in": "Raman", "gruneisen_parameter": 1.9, "slope_cm-1_per_GPa": 1.0, "kinetic_energy_and_motion": "Pt 95%"}, {"frequency_cm-1": 112, "symmetry": "B3u", "allowed_in": "infrared", "gruneisen_parameter": 2.1, "slope_cm-1_per_GPa": 1.2, "kinetic_energy_and_motion": "Pt 89%"}, {"frequency_cm-1": 118, "symmetry": "B1g", "allowed_in": "Raman", "gruneisen_parameter": 2.3, "slope_cm-1_per_GPa": 1.3, "kinetic_energy_and_motion": "Pt 94%"}, {"frequency_cm-1": 120, "symmetry": "B2g", "allowed_in": "Raman", "gruneisen_parameter": 2.2, "slope_cm-1_per_GPa": 1.3, "kinetic_energy_and_motion": "Pt 99%"}, {"frequency_cm-1": 123, "symmetry": "B3g", "allowed_in": "Raman", "gruneisen_parameter": 2.5, "slope_cm-1_per_GPa": 1.5, "kinetic_energy_and_motion": "Pt 94%"}, {"frequency_cm-1": 137, "symmetry": "Ag", "allowed_in": "Raman", "gruneisen_parameter": 2.1, "slope_cm-1_per_GPa": 1.4, "kinetic_energy_and_motion": "Pt 93%"}, {"frequency_cm-1": 144, "symmetry": "B2g", "allowed_in": "Raman", "gruneisen_parameter": 2.2, "slope_cm-1_per_GPa": 1.5, "kinetic_energy_and_motion": "Pt 97%"}, {"frequency_cm-1": 175, "symmetry": "B1g", "allowed_in": "Raman", "gruneisen_parameter": 2.48, "slope_cm-1_per_GPa": 2.1, "kinetic_energy_and_motion": "Ti 88%"}, {"frequency_cm-1": 179, "symmetry": "B2u", "allowed_in": "infrared", "gruneisen_parameter": 2.62, "slope_cm-1_per_GPa": 2.3, "kinetic_energy_and_motion": "Ti 71%, Pt 25%"}, {"frequency_cm-1": 191, "symmetry": "B3u", "allowed_in": "infrared", "gruneisen_parameter": 2.14, "slope_cm-1_per_GPa": 2.0, "kinetic_energy_and_motion": "Ti 51%, Pt 30%, Si 19%"}, {"frequency_cm-1": 193, "symmetry": "Ag", "allowed_in": "Raman", "gruneisen_parameter": 1.46, "slope_cm-1_per_GPa": 1.4, "kinetic_energy_and_motion": "Ti 70%, Si 28%"}, {"frequency_cm-1": 195, "symmetry": "Au", "allowed_in": "neither Raman nor infrared", "gruneisen_parameter": 2.47, "slope_cm-1_per_GPa": 2.4, "kinetic_energy_and_motion": "Ti 99%"}, {"frequency_cm-1": 197, "symmetry": "B1u", "allowed_in": "infrared", "gruneisen_parameter": 2.1, "slope_cm-1_per_GPa": 2.0, "kinetic_energy_and_motion": "Ti 63%, Pt 21%, Si 16%"}, {"frequency_cm-1": 207, "symmetry": "B3g", "allowed_in": "Raman", "gruneisen_parameter": 2.54, "slope_cm-1_per_GPa": 2.6, "kinetic_energy_and_motion": "Ti 97%"}, {"frequency_cm-1": 221, "symmetry": "B3u", "allowed_in": "infrared", "gruneisen_parameter": 1.99, "slope_cm-1_per_GPa": 2.2, "kinetic_energy_and_motion": "Ti 93%"}, {"frequency_cm-1": 227, "symmetry": "B2g", "allowed_in": "Raman", "gruneisen_parameter": 1.89, "slope_cm-1_per_GPa": 2.1, "kinetic_energy_and_motion": "Ti 88%"}, {"frequency_cm-1": 239, "symmetry": "B1u", "allowed_in": "infrared", "gruneisen_parameter": 2.17, "slope_cm-1_per_GPa": 2.5, "kinetic_energy_and_motion": "Ti 86%"}, {"frequency_cm-1": 243, "symmetry": "B2g", "allowed_in": "Raman", "gruneisen_parameter": 2.14, "slope_cm-1_per_GPa": 2.6, "kinetic_energy_and_motion": "Ti 98%"}, {"frequency_cm-1": 243, "symmetry": "Ag", "allowed_in": "Raman", "gruneisen_parameter": 1.98, "slope_cm-1_per_GPa": 2.4, "kinetic_energy_and_motion": "Ti 93%"}, {"frequency_cm-1": 328, "symmetry": "B2g", "allowed_in": "Raman", "gruneisen_parameter": 1.5, "slope_cm-1_per_GPa": 2.4, "kinetic_energy_and_motion": "Si 94%; stretches Pt–Si"}, {"frequency_cm-1": 344, "symmetry": "B3u", "allowed_in": "infrared", "gruneisen_parameter": 1.76, "slope_cm-1_per_GPa": 3.0, "kinetic_energy_and_motion": "Si 70%, Ti 30%"}, {"frequency_cm-1": 349, "symmetry": "Ag", "allowed_in": "Raman", "gruneisen_parameter": 1.73, "slope_cm-1_per_GPa": 3.0, "kinetic_energy_and_motion": "Si 70%, Ti 29%"}, {"frequency_cm-1": 355, "symmetry": "B1u", "allowed_in": "infrared", "gruneisen_parameter": 1.52, "slope_cm-1_per_GPa": 2.7, "kinetic_energy_and_motion": "Si 76%, Ti 24%"}, {"frequency_cm-1": 357, "symmetry": "Au", "allowed_in": "neither Raman nor infrared", "gruneisen_parameter": 1.73, "slope_cm-1_per_GPa": 3.0, "kinetic_energy_and_motion": "Si 95%; stretches Pt–Si"}, {"frequency_cm-1": 366, "symmetry": "B3g", "allowed_in": "Raman", "gruneisen_parameter": 1.72, "slope_cm-1_per_GPa": 3.1, "kinetic_energy_and_motion": "Si 93%; stretches Pt–Si"}, {"frequency_cm-1": 374, "symmetry": "B2u", "allowed_in": "infrared", "gruneisen_parameter": 1.81, "slope_cm-1_per_GPa": 3.3, "kinetic_energy_and_motion": "Si 85%; stretches Pt–Si"}, {"frequency_cm-1": 386, "symmetry": "B1g", "allowed_in": "Raman", "gruneisen_parameter": 1.8, "slope_cm-1_per_GPa": 3.4, "kinetic_energy_and_motion": "Si 84%; stretches Pt–Si"}, {"frequency_cm-1": 398, "symmetry": "B1u", "allowed_in": "infrared", "gruneisen_parameter": 1.85, "slope_cm-1_per_GPa": 3.6, "kinetic_energy_and_motion": "Si 90%; stretches Pt–Si"}, {"frequency_cm-1": 404, "symmetry": "B3u", "allowed_in": "infrared", "gruneisen_parameter": 1.77, "slope_cm-1_per_GPa": 3.5, "kinetic_energy_and_motion": "Si 95%; stretches Pt–Si"}, {"frequency_cm-1": 408, "symmetry": "Ag", "allowed_in": "Raman", "gruneisen_parameter": 1.82, "slope_cm-1_per_GPa": 3.7, "kinetic_energy_and_motion": "Si 91%; stretches Pt–Si"}, {"frequency_cm-1": 450, "symmetry": "B2g", "allowed_in": "Raman", "gruneisen_parameter": 1.67, "slope_cm-1_per_GPa": 3.7, "kinetic_energy_and_motion": "Si 90%; stretches Pt–Si"}], "bulk_modulus_GPa": 203, "percent_change_of_axes_for_1_percent_of_volume": {"a": 0.39, "b": 0.34, "c": 0.27}}, "structure": {"cell": {"a": 6.352, "b": 3.792, "c": 7.346}, "sites": [["Ti", "4c", 0.0267, 0.25, 0.1739], ["Pt", "4c", 0.1478, 0.25, 0.5657], ["Si", "4c", 0.258, 0.25, 0.8763]], "relaxed_in": "r²SCAN", "starting_structure": "a calculated one from the Materials Project"}, "ground_state": {"method": "r²SCAN", "program": "dft", "energy_above_hull_meV_per_atom": 0, "magnetic_order": "none"}, "notes_on_the_results": {"notes": ["If it's really a metal, free electrons largely hide the infrared lines.", "A separate calculation of its harmonic spectrum, by frozen waves, found no imaginary mode at its own wavevectors.", "The remaining notes are on the crystal's structure and ground state.", "The ground state's bands, in r²SCAN, touch or overlap only slightly, and that functional can close a real gap."]}, "run_times": {"this_property": ["r²SCAN relaxation in a fixed cell, 6 runs (12 atoms, 500 k-points): from 10 s (2 steps) to 23 s (4 steps) on 16 vCPUs (AMD EPYC), summing to 1.7 min.", "r²SCAN DFPT Γ-point phonons with their ground state, 3 runs (12 atoms, 500 k-points): 17 to 19 min each on 16 vCPUs (AMD EPYC), summing to 54 min.", "Together these used 15 vCPU-hours."]}}